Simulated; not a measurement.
{"formula": "RbCuCl4", "space_group": "P2_1/c", "property": "refractive index and optical absorption", "method": {"name": "r²SCAN+rVV10 by independent particles, moved to HSE06's gap, without excitons, local fields, phonons or spin–orbit coupling", "program": "dft", "known_error": "In our tests on 54 crystals with direct gaps over 1.2 eV, it missed the refractive index measured below the gap by 3% on average, while Abbe numbers were about a quarter too high, and absorption near the edge was often only half the measured."}, "notes": ["The onsets share the error of HSE06's gap. In our one test on a compound with trivalent Cu, Ag or Au, the mixed-valent AgO, HSE06's gap was a few tenths of an eV narrower than the measured one, though it often overstates other metals' gaps between d levels.", "Coordinates of k are in the reciprocal axes of the conventional cell."], "caution": "Some of these results are doubtful; see the notes after them.", "values": {"refractive_index_at_long_wavelengths": 2.09, "electronic_permittivity": 4.36, "refractive_index_at_589_nm": 2.92, "refractive_index_at_589_nm_by_polarisation": {"at 4° from c": 2.47, "along b": 2.72, "nearly perpendicular to the bc plane": 3.52}, "birefringence_at_long_wavelengths": 0.251, "birefringence_at_589_nm": 1.046, "abbe_number": null, "onset_of_direct_absorption_at_1_per_μm_eV": 2.02, "onset_above_band_gap_eV": 0.12, "onset_of_direct_absorption_at_10_per_μm_eV": 2.1, "direct_absorption_at_589_nm_per_μm": 11, "efficiency_of_an_ideal_solar_cell_0.5_μm_thick_by_direct_absorption_percent": 20.8}, "structure": {"cell": {"a": 6.847, "b": 5.776, "c": 9.39, "beta": 120.58}, "sites": [["Rb", "2a", 0, 0, 0], ["Cu", "2d", 0.5, 0, 0.5], ["Cl", "4e", 0.1372, 0.0131, 0.3916], ["Cl", "4e", 0.4592, 0.7171, 0.334]], "relaxed_in": "r²SCAN+rVV10", "starting_structure": "a calculated one from the Alexandria database"}, "ground_state": {"method": "r²SCAN+rVV10", "program": "dft", "energy_above_hull_meV_per_atom": 35, "magnetic_order": "none"}, "notes_on_the_results": {"notes": ["Every transition is moved up by 0.97 eV, which makes the least direct gap 1.97 eV, as in HSE06. The band gap in HSE06 is 1.90 eV, and without phonons nothing is absorbed between the two.", "The transition across r²SCAN+rVV10's least direct gap, at the zone-boundary point k = (0.5, 0, 0), is forbidden or nearly so: its Kane energy 2|p|²/m is under 0.01 eV. The first transition at that point whose mean Kane energy is 1 eV or more lies 2.77 eV higher.", "The polarisations' onsets lie close together: their spread, from where one reaches 1 per μm to where all do, is 0.02 eV.", "Up to 9 eV, the mean ε₂, smoothed by 0.1 eV, has peaks of 6.3 at 2.6 eV, 2.1 at 3.8 eV and 6.5 at 4.8 eV.", "Light of 589 nm lies above the direct gap, so the index there is the real part of a complex one, which we haven't tested and which can change fast with the wavelength. The mean index doesn't rise from 656 nm to 486, where it is 2.50 and 2.44, so it has no Abbe number.", "Sunlight (AM1.5G) offers 16.9 mA/cm² above the band gap of 1.90 eV, of which a film 500 nm thick on a mirror, with no reflection at its front, absorbs 14.1 by direct transitions. With only the radiative loss of a perfect absorber with that gap, a film's efficiency would be 20.8%.", "If this gap lies between the filled and the empty d levels of Cu, HSE06 may overstate it, since in pyrite it sets such levels over 1 eV farther apart than GW does (Zhang and Jiang, 2021, Front. Chem. 9, 747972). The onsets would then be too high, and the index too low.", "In hindsight, the test on AgO probably shows no error of HSE06's.", "The remaining notes are on the crystal's structure and ground state.", "At its size, the gap in r²SCAN+rVV10 is typically 20 to 40% too narrow, by our tests, and can be under half the real one."]}, "run_times": {"this_property": ["HSE06 single point with band energies (12 atoms, 48 k-points, bands at 5 k-points): 45 s on 16 vCPUs (Intel Xeon).", "r²SCAN+rVV10 single point with independent-particle optics (12 atoms, 100 k-points, 50-point k-mesh for the optics, 114 bands, k·p interpolation between the k-points): 10 s on 16 vCPUs (AMD EPYC).", "r²SCAN+rVV10 single point with independent-particle optics (12 atoms, 100 k-points, 1 k-point for the optics, 19 empty bands): 13 s on 16 vCPUs (Intel Xeon).", "Together these used 18 vCPU-minutes."]}}